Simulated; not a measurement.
{"formula": "Ag2Au7Zn2", "space_group": "P-1", "property": "Bader charges", "method": {"name": "r²SCAN, with Bader's analysis of the density", "program": "our DFT code", "known_error": "In our tests on over 100 crystals, our DFT code's and VASP's mean charges of an element differed by 0.01 e in the median, and by about 0.3 e at most, in perchlorates, where our DFT code's match a calculation with all the electrons."}, "notes": ["Sites are numbered by element in the order of the structure's list, and are given only where an element's atoms differ by 0.05 e or more.", "A Bader charge is not an oxidation state: in a salt it's usually smaller, and in an alloy it also counts how the atoms share the space.", "Our own script averages the atoms' charges, and gives any maximum of the density on a bond between two like atoms of a non-metal or metalloid to those atoms.", "Electrons between the atoms, as in an electride, count as an atom's unless the density has a maximum there.", "The values leave out spin–orbit coupling."], "structure": {"cell": {"a": 5.219, "b": 5.557, "c": 7.347, "alpha": 110.06, "beta": 101.03, "gamma": 98.86}, "sites": [["Ag", "2i", 0.297, 0.0536, 0.3813], ["Au", "1a", 0, 0, 0], ["Au", "2i", 0.1734, 0.7668, 0.6429], ["Au", "2i", 0.3159, 0.5114, 0.2861], ["Au", "2i", 0.4605, 0.7611, 0.0261], ["Zn", "2i", 0.1525, 0.3252, 0.7308]], "relaxed_in": "r²SCAN", "starting_structure": "a calculated one from the Alexandria database"}, "values": {"mean_charges_e": {"Ag": 0.15, "Au": -0.22, "Zn": 0.63}, "charges_of_unlike_sites_e": {"Au1": -0.14, "Au2": -0.27, "Au3": -0.22, "Au4": -0.22}, "mean_basin_volumes_Å3": {"Ag": 15.7, "Au": 19.3, "Zn": 12.2}}, "ground_state": {"method": "r²SCAN", "program": "our DFT code", "energy_above_hull_meV_per_atom": 57, "magnetic_order": "none"}, "run_times": {"this_property": ["Our DFT code, r²SCAN single point with Bader charges (11 atoms, 480 k-points): 40 s on 16 vCPUs (Intel Xeon)."]}}